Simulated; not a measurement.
{"formula": "GdScS3", "space_group": "Pnma", "property": "relaxed structure and ground state", "method": {"name": "revPBE+D3", "program": "dft", "in_general": "The crystal is relaxed with density functional theory in a plane-wave PAW code, using revPBE+D3, with spin. That is revPBE, a GGA functional, with the D3(BJ) correction for dispersion forces. DFT starts from a learned potential's guess (PET-MAD or PET-OMat) where that lies near the starting structure, and from the starting structure too where the guess goes far. A few collinear magnetic orders are tried wherever a moment survives, and the relaxation keeps the starting symmetry unless such an order lowers it. All this is at 0 K, for perfectly ordered crystals, without zero-point energy, spin–orbit coupling or a Hubbard U."}, "values": {"volume_Å3_per_atom": 20.49, "density_g_per_cm3": 4.84, "formation_energy_eV_per_atom": -2.173, "band_gap_eV": 1.25, "least_direct_gap_eV": 1.29, "magnetic_order": "antiferromagnetic", "net_spin_moment_μB_per_formula_unit": 0.0, "largest_atomic_spin_moment_μB": 6.88}, "structure": {"cell": {"a": 7.009, "b": 9.343, "c": 6.258}, "sites": [["Gd", "4c", 0.1056, 0.25, 0.458], ["Sc", "4a", 0, 0, 0], ["S", "4c", 0.4577, 0.25, 0.6414], ["S", "8d", 0.1825, 0.5668, 0.6681]], "relaxed_in": "revPBE+D3", "starting_structure": "a measured one from the Crystallography Open Database", "before_relaxation": {"space_group": "Pnma", "cell": {"a": 7.036, "b": 9.457, "c": 6.383}, "sites": [["Gd", "4c", 0.0985, 0.25, 0.4626], ["Sc", "4a", 0, 0, 0], ["S", "4c", 0.4553, 0.25, 0.6385], ["S", "8d", 0.1849, 0.5669, 0.6752]]}}, "measured": ["Measured at an unlisted temperature: a = 7.036 Å, b = 9.457 Å and c = 6.383 Å (Jin et al., Journal of Solid State Chemistry 182, 1075, 2009; COD 1528608). The relaxed volume is 3.5% smaller. In the measured cell, the relaxed fractional coordinates put every atom within 0.06 Å of its measured place."], "notes_on_the_results": {"notes": ["Relaxed GdScS₃: space group Pnma, 20 atoms in the primitive cell, 20.49 Å³ per atom, 4.84 g/cm³", "Neighbours: Gd has 8 S (6 at 2.71 to 2.90 and 2 at 3.28 Å) [1 more S at 3.89 Å]. Sc has 6 S (4 at 2.52 and 2 at 2.54 Å) [ScS₆ octahedron]. S1 has 2 Sc at 2.52 Å and 2 Gd at 2.71 and 2.72 Å. S2 has 2 Sc at 2.52 and 2.54 Å and 3 Gd (1 at 2.76, 1 at 2.90 and 1 at 3.28 Å). The shortest Gd–Sc distance is 3.63 Å.", "Formation energy: −2.173 eV per atom, from hcp Gd (space group P6_3/mmc, antiferromagnetic in revPBE+D3, unlike the real metal), hcp Sc (space group P6_3/mmc) and orthorhombic S₈ (space group Fddd).", "Magnetism: undecided, since the lowest states are too close to rank with confidence. One has a net moment of 3.5 μB per formula unit, and the results here are for another, which is antiferromagnetic, with no net moment. Spins are opposed in all of the Gd–Gd pairs at 4.37 Å and in none at 4.93 Å. The spins form alternating (001) layers, 3.1 Å apart. The pairs that S bridges at over 140° are Gd–S–Gd at 5.98 Å (150°), all opposed. The moments within atomic spheres, whose radii are about 0.4 of each atom's shortest bond and so grow with it, are Gd ±6.88 μB.", "This is the lowest state found from 13 collinear starts. On the structure relaxed from parallel spins, rougher runs with fewer k-points give the states these energies in meV per Gd, by the share of Gd–Gd pairs that are opposed: this order (all at 4.37 Å, none at 4.93 Å, all at 5.06 Å and all at 5.98 Å), −1.1; all at 4.37 Å, half at 4.93 Å, all at 5.06 Å and half at 5.98 Å, −1.1; all at 4.37 Å, all at 4.93 Å, all at 5.06 Å and none at 5.98 Å, −1.1; half at 4.37 Å, none at 4.93 Å, half at 5.06 Å and half at 5.98 Å, −0.9; parallel, 0. With the full k-points, and relaxed only where that promised a gain, this state lies 1.1 meV per Gd below parallel spins. This order promised next to none, so its structure is the one to which the parallel start relaxed. In the rougher runs, an opposed order at −1.1 meV per Gd has a gap in revPBE+D3 that is 0.15 eV wider than parallel spins'. The list leaves out further states, from −0.8 up.", "Band gap (revPBE+D3): 1.25 eV, indirect, from Γ to the zone-boundary point k = (0.5, 0, 0.5). The least direct gap is 1.29 eV, at Γ. Here k is in the reciprocal axes of the conventional cell."]}, "run_times": {"this_calculation": ["revPBE+D3 single point, 13 runs (spin-polarised): from 26 s (20 atoms, 24 k-points, light settings) to 72 s (20 atoms, 96 k-points) on 4 vCPUs (Intel Xeon), summing to 9.2 min.", "revPBE+D3 single point, 6 runs (spin-polarised): from 11 s (40 atoms, 16 k-points, light settings) to 64 s (20 atoms, 96 k-points) on 16 vCPUs, summing to 2.9 min.", "revPBE+D3 relaxation (20 atoms, 24 k-points, spin-polarised, 6 steps): 22 s on 16 vCPUs (Intel Xeon).", "revPBE+D3 single point with band energies, 2 runs (20 atoms, 96 k-points, spin-polarised): 29 s (bands at 68 k-points) and 72 s (bands at 27 k-points) on 16 vCPUs (Intel Xeon).", "s-dftd3, D3 dispersion energies at several volumes (20 atoms): 2 s on 4 vCPUs (AMD EPYC).", "Together these used 1.9 vCPU-hours."]}}